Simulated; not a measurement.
{"formula": "FeNi2", "space_group": "Immm", "property": "optical response and colour of a metal", "method": {"name": "r²SCAN", "program": "dft", "known_error": "In our tests on 21 metals, its reflectance near 633 nm missed the measured one by 4 percentage points in the median, but by 19 to 28 in copper, TiN and AuAl₂, and in an earlier test by 38 in VN."}, "notes": ["The spectrum is that of independent particles, without local fields or spin–orbit coupling. The free electrons' damping isn't calculated, but taken as 0.1 eV. The transitions between bands are smeared by 0.1 eV, and their lifetimes, which would smooth peaks and dips, are left out.", "A reflectance is a flat surface's at normal incidence, and the colour is that of its mirror reflection in daylight. They and ε are means over polarisations. The film is free-standing and has that mean ε, and the sunlight is AM1.5G. The sphere is far smaller than the wavelength, and a value for a range is a mean over photon energy.", "These are the figures of the magnetic order that is given, and can change much with that order. The plasma energy and colour can be far off if the moments are false.", "The lowest plasmon is taken as the first energy at which ε₁ rises through zero with an ε₂ under 2, or under 5 if that zero is sharp. The strongest peak of energy loss can lie far higher. Over 8 eV ε₁ often grazes zero, so the plasmon can be many eV wide, and another zero could have counted. Its energy hasn't been tested against measurement.", "The remaining notes are on the crystal's structure and ground state.", "r²SCAN puts the magnetic metals Cr, Fe and Co too low in energy beside many of their compounds, so one that has been made can seem unstable, most of all where that element is among its competing phases.", "r²SCAN can give a metal moments that are too large, or that the real one lacks, and can choose the wrong order."], "values": {"unscreened_plasma_energy_of_free_electrons_eV": 6.56, "least_unscreened_plasma_energy_over_polarisations_eV": 6.18, "polarisation_of_plasmon_and_onset": "along a", "lowest_plasmon_eV": 11.55, "interband_onset_eV": null, "reflectance_percent": {"450 nm": 63, "550 nm": 65, "633 nm": 66, "650 nm": 66}, "permittivity_at_633_nm": {"ε1": -8.7, "ε2": 30}, "interband_ε2": {"0.5 eV": 28, "0.75 eV": 18, "1 eV": 20, "1.25 eV": 28, "1.5 eV": 35, "2 eV": 29, "3 eV": 14, "5 eV": 4.9}, "plasmonic_quality_−ε1/ε2_at_633_nm": 0.29, "colour_CIELAB": {"L*": 85, "a*": 0, "b*": 2, "C*": 2}, "sunlight_absorbed_by_an_opaque_piece_percent": 33, "daylight_through_a_10_nm_film_percent": 16, "width_of_hyperbolic_range_eV": 0.0, "absorption_of_a_small_sphere_in_water_um2_per_um3": {"400 to 700 nm": 12, "700 to 1350 nm": 4.3}, "mean_interband_ε2_from_800_to_2500_nm": 24}, "structure": {"cell": {"a": 2.524, "b": 3.425, "c": 7.596}, "sites": [["Fe", "2a", 0, 0, 0], ["Ni", "4i", 0, 0, 0.333]], "relaxed_in": "r²SCAN", "starting_structure": "a calculated one from the Alexandria database"}, "ground_state": {"method": "r²SCAN", "program": "dft", "energy_above_hull_meV_per_atom": 37, "magnetic_order": "ferromagnetic"}, "notes_on_the_results": {"notes": ["The free electrons' plasma energy is 6.56 eV (7.2 along a, 6.2 along b and 6.2 along c). The plasmon is given for light polarised along a, where the crystal conducts best. That polarisation's ε₁ first rises through zero at 10.49 eV, but with an ε₂ of 2.1 that is too damped to count as a plasmon. With such a loss a zero counts only if its width is under a fifth of its energy, and this one's width is 6.25 eV. The lowest zero that is sharp, or has little loss, is the plasmon at 11.55 eV. By axis, the lowest plasmons are: none under 8 eV along a, none under 8 eV (a zero at 1.11 eV is too damped) along b and 6.69 eV (a zero at 1.12 eV is too damped) along c.", "Up to 8 eV, the mean ε₂ of the transitions between bands has local peaks of 34 at 1.6 eV and 5.4 at 7.0 eV. For light polarised along a, the ε₂ of the transitions between bands is already over 1 at 0.3 eV, the lowest energy that is looked at, so no onset is given. A clear window, in which it stays under 1 just above the plasmon, is looked for only where the plasmon lies under 5 eV.", "The absorption of a small sphere of it in water has no strong, clear peak between 0.5 and 5 eV, but rises to 109 μm² per μm³ by 5 eV. The sphere's plasmon needs ε₁ near −3.5 and a small ε₂.", "From 1.11 eV to 1.75 eV, ε₁ is negative for one polarisation and positive for another, and that is the widest of several such stretches. But to count as hyperbolic it has to be larger in size than ε₂ in both, and no such range is 0.05 eV wide. Within that stretch it comes nearest at 1.26 eV, where ε is −4.7 + 27i along a, 5.7 + 33i along b and 3.5 + 32i along c.", "The remaining notes are on the crystal's structure and ground state.", "Another structure of this formula, one from Alexandria in space group I4_1/amd, lies 22 meV per atom below the crystal."]}, "run_times": {"this_property": ["r²SCAN single point with independent-particle optics (3 atoms, 6,561 k-points, 27 empty bands, spin-polarised): 2.5 min on 16 vCPUs (AMD EPYC)."]}}